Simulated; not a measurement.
{"formula": "Mg2In2SeS4", "space_group": "P-3m1", "property": "orbital make-up of the electronic states", "method": {"name": "r²SCAN+rVV10, with Löwdin's projections of the states", "program": "our DFT code", "known_error": "In our tests on 61 crystals, our DFT code and VASP agreed within 0.05 eV on a centre and 1 point on a share nine times in ten, but another choice of orbitals often changes a share by 10 to 60% of itself, and typically moves a centre by 0.1 eV, or by 0.3 for an early metal's d and 0.7 for a metal's p."}, "notes": ["Our DFT code projects the states on free atoms' orbitals, made orthogonal by Löwdin's method, and our own script averages over energy, so counts and shares are approximate.", "A shell's centre is the mean energy of the middle 80% of its filled states, over all its element's atoms, and its marks are the means around their 10% and 90% points. Its count includes its share of the bonds, so a formally empty shell has one too.", "Energies are from the valence-band top, and states are counted down to −17 eV. A shell may have gaps between its marks, so its centre is a mean and needn't be a level. Weight in a distant band can pull a mark far out, and the centre too.", "The shares of the highest filled and the lowest empty state are means over any states that are degenerate with them. Those within 0.3 eV can differ, since a flatter band nearby can outweigh that state.", "The rest of the states lies in shells that aren't named, such as most elements' outer s, or in no orbital, as between the atoms. Most metals' empty p shells aren't projected on, so their neighbours' counts and shares take in part of that weight.", "These states are calculated without spin–orbit coupling, which would split In 5p and Se 4p."], "caution": "The crystal's structure or ground state is in some doubt; see the notes after the results.", "values": {"filled_shells": {"In 5s": {"electrons_per_atom": 0.9, "centre_eV": -7.15, "lower_mark_eV": -13.5, "upper_mark_eV": -4.5}, "In 5p": {"electrons_per_atom": 1.5, "centre_eV": null, "lower_mark_eV": null, "upper_mark_eV": -2.6}, "Se 4p": {"electrons_per_atom": 5.4, "centre_eV": -1.74, "lower_mark_eV": -4.0, "upper_mark_eV": -0.5}, "S 3p": {"electrons_per_atom": 4.8, "centre_eV": -2.98, "lower_mark_eV": -5.5, "upper_mark_eV": -1.3}}, "shares_within_0.3_eV_of_the_valence_band_top_percent": {"Se 4p": 85, "S 3p": 13, "the rest": 2}, "shares_within_0.3_eV_of_the_conduction_band_bottom_percent": {"In 5s": 43, "S 3p": 21, "In 5p": 9, "Se 4p": 2, "the rest": 25}, "shares_of_the_highest_filled_state_percent": {"Se 4p": 90, "S 3p": 8, "the rest": 2}, "shares_of_the_lowest_empty_state_percent": {"In 5s": 47, "S 3p": 17, "In 5p": 8, "the rest": 28}}, "structure": {"cell": {"a": 3.889, "c": 15.75}, "sites": [["Mg", "2d", "1/3", "2/3", 0.1013], ["In", "2d", "1/3", "2/3", 0.6676], ["Se", "1a", 0, 0, 0], ["S", "2d", "1/3", "2/3", 0.4038], ["S", "2d", "1/3", "2/3", 0.8187]], "relaxed_in": "r²SCAN+rVV10", "starting_structure": "a calculated one, made by putting other elements into a structure from the Materials Project or the Crystallography Open Database and relaxing it with the learned potential PET-OMat"}, "ground_state": {"method": "r²SCAN+rVV10", "program": "our DFT code", "energy_above_hull_meV_per_atom": 55, "magnetic_order": "none"}, "notes_on_the_results": {"notes": ["Part of In 5p lies far down, among the s bands, which pull its lower mark down to −13.5 eV, and can pull its centre too, which comes out at −6.49 eV, so neither is given as a value.", "The remaining notes are on the crystal's structure and ground state.", "At its size, the gap in r²SCAN+rVV10 is typically 20 to 40% too narrow, by our tests, and can be under half the real one."]}, "run_times": {"this_property": ["Our DFT code, r²SCAN+rVV10 single point with density of states (9 atoms, 243 k-points, 1,156-point k-mesh for the density of states): 11 s on 16 vCPUs (AMD EPYC)."]}}